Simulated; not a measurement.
{"formula": "CaZn(CO3)2", "space_group": "R-3", "property": "large polarons", "method": {"name": "r²SCAN, by Fröhlich's model and Feynman's solution of it, from the band masses, the Born charges and the vibrations at Γ", "program": "dft", "known_error": "In our tests on six simple semiconductors and halides, the electrons' coupling lay within 20% of the value that follows from measurements in five (listed by Devreese, arXiv:cond-mat/0004497) and was half of it in CuCl (whose measured phonon we took from memory), and holes, edges of d or f bands and compounds of Pb, Bi or Po weren't tested."}, "notes": ["Masses are in electron masses, at the polar phonons' energy from each band edge, and α is the Fröhlich coupling. The model leaves out short-range forces, which can trap a carrier whatever its α.", "Here k is in the reciprocal vectors of the cell that is given.", "The remaining notes are on the crystal's structure and ground state.", "The gap in r²SCAN is typically 20 to 30% too narrow, by our tests."], "caution": "Some of these results are doubtful; see the notes after them.", "structure": {"cell": {"a": 4.812, "c": 16.017}, "sites": [["Ca", "3a", 0, 0, 0], ["Zn", "3b", 0, 0, 0.5], ["C", "6c", 0, 0, 0.2423], ["O", "18f", 0.0275, 0.2799, 0.2436]], "relaxed_in": "r²SCAN", "starting_structure": "a calculated one from the Materials Project"}, "values": {"electron_frohlich_coupling": 4.27, "electron_polaron_binding_meV": 241, "electron_polaron_mass_m_e": 3.1, "hole_frohlich_coupling": 6.97, "hole_polaron_binding_meV": null, "hole_polaron_mass_m_e": null, "mean_longitudinal_polar_phonon_meV": 54}, "ground_state": {"method": "r²SCAN", "program": "dft", "energy_above_hull_meV_per_atom": 1, "magnetic_order": "none"}, "notes_on_the_results": {"notes": ["ε∞ is 2.90 and ε₀ is 9.30, and 1/ε∞ − 1/ε₀, as a mean over directions, is 0.238. The longitudinal polar modes that screen most lie between 24 and 192 meV. One mean stands for them only roughly.", "Electrons, at the zone-boundary point k = (0, 0, 1.5): the conductivity mass is 1.0, and α uses ⟨√m⟩² = 1.1. Summed over the polar modes, α is 4.27, and with a mean phonon of 53 meV the length √(ħ/2mω) is 8.1 Å. The polaron is bound by 241 meV, and its mass is 3.1.", "Holes, at the zone-boundary point k = (0.5, 0, 0.5): the conductivity mass is 2.4, and α uses ⟨√m⟩² = 2.9. Summed over the polar modes, α is 6.97, and with a mean phonon of 53 meV the length √(ħ/2mω) is 5.0 Å. The polaron is bound by 430 meV, and its mass is 100. With the band's anisotropy, the coupling is taken to add to the polaron's mass as α = 8.45 would in a round band. By direction and band, the masses run from about 1.1 to 6.3 or more, so one mass stands for them only roughly. The polaron's binding and mass count as no value, since so strongly coupled a carrier may well trap itself and hop, which a large polaron's model doesn't describe."]}, "run_times": {"this_property": ["r²SCAN DFPT Γ-point phonons, permittivity and Born charges with their ground state (10 atoms, 98 k-points, 98-point k-mesh for the density and further k-points of its own for the field's response): 14 s on 16 vCPUs (AMD EPYC).", "r²SCAN single point with band energies, 2 runs (10 atoms, 98 k-points): 8 s (bands at 77 k-points) and 12 s (bands at 189 k-points) on 4 vCPUs (AMD EPYC).", "Together these used 5.1 vCPU-minutes."]}}